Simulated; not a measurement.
{"formula": "La2Pd12P7", "space_group": "P-3", "property": "Bader charges", "method": {"name": "r²SCAN, with Bader's analysis of the density", "program": "our DFT code", "known_error": "In our tests on over 100 crystals, our DFT code's and VASP's mean charges of an element differed by 0.01 e in the median, and by about 0.3 e at most, in perchlorates, where our DFT code's match a calculation with all the electrons."}, "notes": ["Sites are numbered by element in the order of the structure's list, and are given only where an element's atoms differ by 0.05 e or more.", "A Bader charge is not an oxidation state: in a salt it's usually smaller, and in an alloy it also counts how the atoms share the space.", "Our own script averages the atoms' charges, and gives any maximum of the density on a bond between two like atoms of a non-metal or metalloid to those atoms.", "Electrons between the atoms, as in an electride, count as an atom's unless the density has a maximum there."], "structure": {"cell": {"a": 9.734, "c": 4.113}, "sites": [["La", "2d", "1/3", "2/3", 0.2497], ["Pd", "6g", 0.0588, 0.4347, 0.7506], ["Pd", "6g", 0.1024, 0.2451, 0.2649], ["P", "1a", 0, 0, 0], ["P", "6g", 0.1117, 0.703, 0.7473]], "relaxed_in": "r²SCAN", "starting_structure": "a calculated one from the Alexandria database"}, "values": {"mean_charges_e": {"La": 1.62, "Pd": -0.1, "P": -0.29}, "charges_of_unlike_sites_e": {"Pd1": -0.19, "Pd2": -0.01, "P1": 0.15, "P2": -0.36}, "mean_basin_volumes_Å3": {"La": 20.1, "Pd": 16.0, "P": 15.1}}, "ground_state": {"method": "r²SCAN", "program": "our DFT code", "energy_above_hull_meV_per_atom": 21, "magnetic_order": "none"}, "run_times": {"this_property": ["Our DFT code, r²SCAN single point with Bader charges (21 atoms, 300 k-points): 27 s on 16 vCPUs (Intel Xeon)."]}}